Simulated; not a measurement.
{"formula": "Ba3Sc2F12", "space_group": "P4/mbm", "property": "relaxed structure and formation energy", "method": {"name": "r²SCAN", "program": "dft", "known_error": "On oxides and halides in our tests, it missed measured formation enthalpies by 0.07 eV per atom and volumes by 1% on average. Its competing phases and elements may have used any of our builds. Put on one zero, their energies agreed within 0.13 meV per atom in nine of ten, but about one magnetic run in fifty ended in another state."}, "notes": ["A learned potential took the relaxation's first steps, and DFT finished it. No distortion of lower symmetry was looked for, except any that an order of spins or orbitals brings, so the crystal may be unstable against one.", "The hull is built from a list of measured and predicted phases of these elements, in the same method. Most of those were relaxed by a learned potential and then loosely by DFT, which in a few left the potential's cell as it was.", "In our tests the cohesive energies of 22 transition metals missed by 0.4 eV per atom on average, and a compound carries its elements' errors in proportion.", "A label such as Ba1 counts that element's sites, in the structure's order.", "The formation energy is relative to bcc Ba, hcp Sc (ferromagnetic in r²SCAN, unlike the real metal; the moments lower that metal by about 40 meV per Sc atom) and F₂ molecules.", "Our list of phases has no other structure of this formula, so none was compared.", "The gap of a halide in r²SCAN is typically 25 to 35% too narrow, by our tests."], "structure": {"cell": {"a": 9.49, "c": 5.575}, "sites": [["Ba", "2a", 0, 0, 0], ["Ba", "4h", 0.1792, 0.6792, 0.5], ["Sc", "4g", 0.3681, 0.8681, 0], ["F", "4f", 0, 0.5, 0.2177], ["F", "4g", 0.2124, 0.7124, 0], ["F", "16l", 0.0567, 0.2298, 0.2527]], "relaxed_in": "r²SCAN", "before_relaxation": {"source": "a calculated one from the Materials Cloud three-dimensional crystals database, as copied in the data set Massive Atomic Diversity", "space_group": "P4/mbm", "cell": {"a": 9.449, "c": 5.546}, "sites": [["Ba", "2a", 0, 0, 0], ["Ba", "4h", 0.1792, 0.6792, 0.5], ["Sc", "4g", 0.368, 0.868, 0], ["F", "4f", 0, 0.5, 0.2189], ["F", "4g", 0.2124, 0.7124, 0], ["F", "16l", 0.0565, 0.2292, 0.2533]]}}, "values": {"formation_energy_eV_per_atom": -4.279, "energy_above_hull_meV_per_atom": 0, "cohesive_energy_eV_per_atom": 5.73, "band_gap_eV": 6.85, "gap_is_direct": true, "least_direct_gap_eV": 6.85, "density_g_per_cm3": 4.83, "volume_Å3_per_atom": 14.77, "magnetic_order": "none", "dimensions_of_bonding": 3, "is_polar": false, "nearest_neighbours_Å": {"Sc–F": 2.05, "Ba–F": 2.65}, "neighbours": {"Ba1": "8 F at 2.65 Å [BaF₈ cube; 4 more F at 3.39 Å]", "Ba2": "12 F at 2.77 to 2.90 Å", "Sc": "7 F (4 at 2.05, 1 at 2.09 and 2 at 2.15 Å)", "F1": "2 Sc at 2.15 Å (111° apart) and 2 Ba at 2.87 Å", "F2": "1 Sc at 2.09 Å and 2 Ba at 2.82 Å", "F3": "1 Sc at 2.05 Å and 3 Ba (1 at 2.65, 1 at 2.77 and 1 at 2.90 Å)"}, "shortest_distances_of_other_pairs_Å": {"Sc–Sc": 3.54, "Ba–Sc": 3.71}, "lowest_mixture_of_other_formulas": [{"formula": "BaScF5", "space_group": "C2/c", "share_of_atoms": 0.824, "formation_energy_eV_per_atom": -4.242, "structure_is_by_analogy": true}, {"formula": "BaF2", "space_group": "Fm-3m", "share_of_atoms": 0.176, "formation_energy_eV_per_atom": -4.183, "structure_is_from": "the Materials Project"}], "energy_above_that_mixture_meV_per_atom": -47}, "notes_on_the_results": {"notes": ["Through its 8 F, Ba1 shares edges with 8 Ba and 4 Sc. Through its 12 F, Ba2 shares faces with 2 Sc, edges with 9 Ba and 4 Sc, and corners with 2 Ba. Through its 7 F, Sc shares faces with 2 Ba, and edges with 6 Ba and 1 Sc.", "The relaxed crystal is itself among the listed phases, one built by analogy.", "No moments survive from a start with parallel spins.", "The band gap is direct, at Γ."]}, "run_times": {"relaxation_and_ground_state": ["The learned potential PET-MAD, first guess at the structure, which DFT may not use (34 atoms): 13 s on 4 vCPUs (AMD EPYC).", "r²SCAN single point, 2 runs (34 atoms): 22 s (72 k-points) and 24 s (24 k-points, spin-polarised) on 4 vCPUs (AMD EPYC).", "r²SCAN relaxation (34 atoms, 24 k-points, 5 steps): 9 s on 16 vCPUs (Intel Xeon).", "r²SCAN single point with band energies (34 atoms, 16 k-points, bands at 39 k-points): 17 s on 16 vCPUs (AMD EPYC).", "r²SCAN single point with band energies (34 atoms, 16 k-points, bands at 3 k-points): 16 s on 4 vCPUs (AMD EPYC).", "Together these used 12 vCPU-minutes."]}}